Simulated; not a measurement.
{"formula": "Hf3Rh4Al", "space_group": "P4/mmm", "property": "optical response and colour of a metal", "method": {"name": "r²SCAN", "program": "dft", "known_error": "In our tests on 21 metals, its reflectance near 633 nm missed the measured one by 4 percentage points in the median, but by 19 to 28 in copper, TiN and AuAl₂, and in an earlier test by 38 in VN."}, "notes": ["The spectrum is that of independent particles, without local fields or spin–orbit coupling. The free electrons' damping isn't calculated, but taken as 0.1 eV. The transitions between bands are smeared by 0.1 eV, and their lifetimes, which would smooth peaks and dips, are left out.", "A reflectance is a flat surface's at normal incidence, and the colour is that of its mirror reflection in daylight. They and ε are means over polarisations. The film is free-standing and has that mean ε, and the sunlight is AM1.5G. The sphere is far smaller than the wavelength, and a value for a range is a mean over photon energy. The dip is the lowest clear local minimum from 390 to 750 nm, and its place is only rough.", "The lowest plasmon is taken as the first energy at which ε₁ rises through zero with an ε₂ under 2, or under 5 if that zero is sharp. The strongest peak of energy loss can lie far higher. Over 8 eV ε₁ often grazes zero, so the plasmon can be many eV wide, and another zero could have counted. Its energy hasn't been tested against measurement."], "caution": "The crystal's structure or ground state is in some doubt; see the notes after the results.", "structure": {"cell": {"a": 4.605, "c": 6.17}, "sites": [["Hf", "1a", 0, 0, 0], ["Hf", "1b", 0, 0, 0.5], ["Hf", "1c", 0.5, 0.5, 0], ["Rh", "4i", 0, 0.5, 0.2519], ["Al", "1d", 0.5, 0.5, 0.5]], "relaxed_in": "r²SCAN", "starting_structure": "a calculated one from the Alexandria database"}, "values": {"unscreened_plasma_energy_of_free_electrons_eV": 4.89, "least_unscreened_plasma_energy_over_polarisations_eV": 2.93, "polarisation_of_plasmon_and_onset": "across c", "lowest_plasmon_eV": 13.15, "interband_onset_eV": null, "reflectance_percent": {"450 nm": 38, "550 nm": 34, "633 nm": 40, "650 nm": 42}, "permittivity_at_633_nm": {"ε1": 1.3, "ε2": 9.6}, "dip_in_reflectance": {"wavelength_nm": 520, "reflectance_percent": 34}, "interband_ε2": {"0.5 eV": 46, "0.75 eV": 36, "1 eV": 24, "1.25 eV": 20, "1.5 eV": 14, "2 eV": 9.1, "3 eV": 12, "5 eV": 14}, "colour_CIELAB": {"L*": 66, "a*": 6, "b*": -3, "C*": 7}, "sunlight_absorbed_by_an_opaque_piece_percent": 46, "daylight_through_a_10_nm_film_percent": 42, "width_of_hyperbolic_range_eV": 0.0, "absorption_of_a_small_sphere_in_water_um2_per_um3": {"400 to 700 nm": 14, "700 to 1350 nm": 7.5}, "mean_interband_ε2_from_800_to_2500_nm": 28}, "ground_state": {"method": "r²SCAN", "program": "dft", "energy_above_hull_meV_per_atom": 72, "magnetic_order": "none"}, "notes_on_the_results": {"notes": ["The free electrons' plasma energy is 4.89 eV (5.6 across c and 2.9 along c). The plasmon is given for light polarised across c, where the crystal conducts best. That polarisation's ε₁ first rises through zero at 1.98 eV, but with an ε₂ of 7.3 that is too damped to count as a plasmon. The lowest zero that is sharp, or has little loss, is the plasmon at 13.15 eV.", "Up to 8 eV, the mean ε₂ of the transitions between bands has a local peak of 16 at 3.5 eV. For light polarised across c, the ε₂ of the transitions between bands is already over 1 at 0.3 eV, the lowest energy that is looked at, so no onset is given. A clear window, in which it stays under 1 just above the plasmon, is looked for only where the plasmon lies under 5 eV.", "At 633 nm, by axis, ε is −0.32 + 7.4i across c and 4.6 + 14i along c. Depending on the polarisation, it reflects 38% across c and 44% along c, a contrast of 6 points.", "Between 0.5 and 5 eV, a small sphere of it in water absorbs with its most prominent peak at 1.91 eV, where its cross-section for each volume is 20 μm² per μm³ and ε is −1.1 + 7.6i for the polarisation that absorbs most. By 5 eV that cross-section has risen further, to 34. The sphere's plasmon needs ε₁ near −3.5 and a small ε₂.", "From 0.75 eV to 1.97 eV, ε₁ is negative for one polarisation and positive for another, and that is the widest of several such stretches. But to count as hyperbolic it has to be larger in size than ε₂ in both, and no such range is 0.05 eV wide. Within that stretch it comes nearest at 1.04 eV, where ε is −28 + 24i across c and 8.1 + 29i along c.", "The remaining notes are on the crystal's structure and ground state.", "Started from a learned potential's guess instead, DFT relaxes the crystal into another form, with space group P4/mmm and 16.20 Å³ per atom, which is 17 meV per atom lower, and which the energy above the hull doesn't count."]}, "run_times": {"this_property": ["r²SCAN single point with independent-particle optics (8 atoms, 490 k-points, 245-point k-mesh for the optics, 152 bands, k·p interpolation between the k-points): 72 s on 4 vCPUs (AMD EPYC)."]}}